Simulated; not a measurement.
{"formula": "TiSe2", "space_group": "P-3m1", "property": "a first look at the phonon spectrum and its stability", "method": {"name": "harmonic phonons in a learned potential, starting from the crystal as relaxed in r²SCAN+rVV10", "program": "the learned potential PET-OMAD", "settings": {"potential": "PET-OMAD"}, "run_in": "PET-OMAD", "by_quantity": ["standard entropy: PET-OMAD, harmonic, on a structure that the potential relaxed and DFT didn't, at 298 K", "heat capacity: PET-OMAD, harmonic, at constant volume, on a structure that the potential relaxed and DFT didn't, at 298 K", "highest phonon at Γ without LO–TO splitting: PET-OMAD, harmonic, on a structure that the potential relaxed and DFT didn't"], "in_general": "The potential, and not DFT, relaxes the crystal. Force constants come from moving each atom in a supercell. A potential has no electric fields or spins, so the LO–TO splitting is missing. In PET-MAD, 14 of 217 non-magnetic crystals known at room temperature have imaginary modes, and nine in ten of the stable ones' entropies lie within 8% of measured ones (CRC Handbook; Robie and Hemingway, 1995). The potential gives the forces, and no DFT is run. Our own scripts relax the crystal, and find the force constants and frequencies at the calculated wavevectors. phonopy interpolates, and the scripts sum over its modes.", "caveats": ["PET-OMAD learned no dispersion forces, so the low modes that move whole layers, chains or molecules are unsure."]}, "notes": ["Dispersion: every mode's frequency in cm⁻¹ along three lines from Γ, in the reciprocal axes of the conventional cell, up to the wave that doubles the primitive cell. A point with * is interpolated."], "structure": {"cell": {"a": 3.543, "c": 6.083}, "sites": [["Ti", "1a", 0, 0, 0], ["Se", "2d", "1/3", "2/3", 0.2501]], "relaxed_in": "r²SCAN+rVV10", "starting_structure": "a measured one from the Crystallography Open Database"}, "values": {"has_no_imaginary_phonon_by_a_learned_potential": true, "lowest_optical_phonon_at_Γ_(negative_if_imaginary)_by_a_learned_potential_in_cm⁻¹": 130, "highest_phonon_at_Γ_without_the_LO_shift_by_a_learned_potential_in_cm⁻¹": 306, "lowest_phonon_among_the_waves_that_double_the_cell_(negative_if_imaginary)_by_a_learned_potential_in_cm⁻¹": 30, "most_imaginary_phonon_(negative_or_0_if_there_is_none)_by_a_learned_potential_in_cm⁻¹": 0, "top_of_the_phonon_spectrum_by_a_learned_potential_in_cm⁻¹": 316, "mean_phonon_frequency_by_a_learned_potential_in_cm⁻¹": 159, "ratio_of_the_lowest_phonon_gap's_upper_edge_to_its_lower_(1_if_there_is_no_gap)_by_a_learned_potential": 1, "zero-point_energy_by_a_learned_potential_in_meV_per_atom": 29.6, "vibrational_entropy_at_298_K_by_a_learned_potential_in_J/(K·mol_of_atoms)": 34.7, "harmonic_heat_capacity_at_298_K_by_a_learned_potential_in_J/(K·mol_of_atoms)": 23.6}, "notes_on_the_results": {"notes": ["Harmonic phonons in the learned potential PET-OMAD, which learned PBEsol, from moving each atom in a supercell at least 16 Å across. The potential itself relaxed the crystal, to 20.90 Å³ per atom, and every value here is for that structure, which DFT didn't relax. PET-OMAD learned no dispersion forces, so the low modes that move whole layers, chains or molecules are unsure.", "Stability: no mode is imaginary at the wavevectors that were calculated, and the interpolation finds none between them, though it can miss a weak instability to a uniform strain.", "At Γ the optical modes are at 130 (×2), 140 (×2), 192 and 306 cm⁻¹. The whole spectrum's top is 316 cm⁻¹.", "On the zone's boundary, where a wave doubles the cell, the lowest mode at each point is 30 cm⁻¹ at A, 95 cm⁻¹ at L and 103 cm⁻¹ at M. The softest has 77% of its kinetic energy on Se and 23% on Ti, and moves the atoms mostly perpendicular to c.", "The spectrum has no gap wider than 6 cm⁻¹.", "The mean frequency is 159 cm⁻¹. By element it is 192 for Ti and 142 for Se. At 298 K the root-mean-square displacement along one axis, averaged over all directions, is 0.107 Å for Ti and 0.099 Å for Se.", "The zero-point energy is 29.6 meV per atom, and the vibrational free energy, with it, is −26 meV per atom at 298 K, −164 at 600 K and −406 at 1000 K. At 298 K the entropy is 34.7 and the heat capacity at constant volume 23.6 J/(K·mol of atoms), which is 95% of 3R. These leave out anharmonicity, thermal expansion and any part of the electrons or spins.", "Along (ζ, 0, 0), ζ = 0: 0 (×3), 130 (×2), 140 (×2), 192, 306; ζ = 1/8*: 24, 34, 56, 131, 142, 145, 167, 211, 298; ζ = 1/4*: 56, 70, 106, 124, 150, 153, 176, 245, 283; ζ = 3/8*: 88, 99, 119, 131, 147, 164, 180, 220, 291; ζ = 1/2: 103, 107, 126, 135, 139, 165, 184, 207, 297.", "Along (ζ, ζ, 0), ζ = 0: as above; ζ = 1/6: 64, 77, 117, 140, 154, 165, 174, 264, 266; ζ = 1/4*: 93, 111, 127, 150, 155, 179, 198, 244, 274; ζ = 1/3: 101, 125 (×2), 156 (×2), 181, 206, 258 (×2); ζ = 1/2: 103, 107, 126, 135, 139, 165, 184, 207, 297.", "Along (0, 0, ζ), ζ = 0: as above; ζ = 1/8*: 15, 19 (×2), 130 (×2), 138 (×2), 191, 308; ζ = 1/4*: 27, 31 (×2), 130 (×2), 136 (×2), 188, 311; ζ = 3/8*: 32 (×2), 37, 128 (×2), 136 (×2), 185, 315; ζ = 1/2: 30 (×2), 40, 128 (×2), 137 (×2), 183, 316."]}, "run_times": {"this_calculation": ["The learned potential PET-OMAD, relaxation, and finite-displacement phonons in a supercell (216 atoms, 18 displacements): 22 s on 4 vCPUs (AMD EPYC).", "phonopy, phonon spectrum and thermal properties from given force constants (3 atoms): 1 s on 4 vCPUs (Intel Xeon).", "phonopy, phonon dispersion from given force constants (3 atoms): 1 s on 4 vCPUs (Intel Xeon).", "Together these used 96 vCPU-seconds."]}}